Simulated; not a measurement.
{"formula": "Rb3Ba2USe6", "space_group": "C2/m", "property": "band gap", "method": {"name": "HSE06, without phonons or spin–orbit coupling", "program": "dft", "known_error": "We have no test on such magnets, and in our tests on four magnetic dioxides of actinides HSE06 missed the measured gap by 0.3 eV on average."}, "notes": ["Whether the gap is direct is judged in the zone of the magnetic cell, which is twice as large as the crystal's primitive cell and folds its bands.", "Spin–orbit coupling, which is left out, splits a partly filled f shell, and may change this gap markedly.", "The remaining notes are on the crystal's structure and ground state.", "A partly filled 5f shell has several states in r²SCAN, and a calculation can end in one that is up to 0.1 eV per atom above the lowest, with another gap and another ranking of the magnetic orders.", "The ground state's moments on uranium are the spins alone, without the orbital moments that spin–orbit coupling brings. The real moments on uranium, and their order, may be quite different, or they may vanish.", "r²SCAN puts the filled 5f levels of uranium too high and the empty ones too low, so the real gap may be much wider than r²SCAN's.", "r²SCAN+rVV10 can choose the wrong magnetic order, or give one to a crystal that really has none."], "caution": "The crystal's structure or ground state is in some doubt; see the notes after the results.", "structure": {"cell": {"a": 7.919, "b": 13.671, "c": 8.23, "beta": 108.86}, "sites": [["Rb", "2a", 0, 0, 0], ["Rb", "4g", 0, 0.3263, 0], ["Ba", "4h", 0, 0.1658, 0.5], ["U", "2d", 0, 0.5, 0.5], ["Se", "4i", 0.2821, 0, 0.7067], ["Se", "8j", 0.2137, 0.3548, 0.7057]], "relaxed_in": "r²SCAN+rVV10", "starting_structure": "a calculated one from the Alexandria database"}, "values": {"band_gap_eV": 2.2, "gap_type": "indirect", "least_direct_gap_eV": 2.24, "band_gap_with_spin_orbit_eV": null}, "ground_state": {"method": "r²SCAN+rVV10", "program": "dft", "energy_above_hull_meV_per_atom": 0, "band_gap_eV": 1.4, "band_gap_with_spin_orbit_eV": 1.19, "magnetic_order": "antiferromagnetic"}, "notes_on_the_results": {"notes": ["HSE06 with spin–orbit coupling isn't set up here for magnets. The change that the coupling makes in r²SCAN+rVV10 would leave a gap of 1.98 eV, but what it does to this partly filled shell there needn't hold in HSE06.", "The remaining notes are on the crystal's structure and ground state.", "The spins lie 7.9 Å or more apart and hardly couple, so they would be paramagnetic at all but the lowest temperatures.", "The ground state's band edges weren't searched for again with spin–orbit coupling, so its gap with that may be too wide."]}, "run_times": {"this_property": ["HSE06 single point with band energies, 2 runs (24 atoms, 12 k-points, bands at 6 k-points, spin-polarised): 31 to 70 min each on 32 vCPUs (Intel Xeon).", "PBEsol+U single point, 2 runs (24 atoms, 4 k-points, spin-polarised): 54 s to 2.8 min each on 4 vCPUs (Intel Xeon).", "PBEsol+U single point (24 atoms, 4 k-points, spin-polarised): 50 s on 16 vCPUs (AMD EPYC).", "PBEsol+U search for the lowest filling of the orbitals (24 atoms, 4 k-points, spin-polarised, light settings): 9.8 min on 4 vCPUs (Intel Xeon).", "Together these used 55 vCPU-hours."]}}